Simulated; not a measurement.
{"step": "CH3CH2OH* + Cl* → CH3CH2O* + HCl*", "covered_by": "Cl*, 9 in the cell, or 8.0 a nm²", "face": "Mo(110)", "about": "Part of a network of reactions for the thermal atomic layer deposition of Mo on itself. The slab was cut from the crystal at rev-vdW-DF2's lattice (a = 3.149 Å), and is 6.7 Å thick, with its lowest 50% of atoms held. In rev-vdW-DF2's tests of this slab with Cl, CO and an adatom, a finer k-mesh than the energies' moved an energy of adsorption by up to 0.03 eV (1.5%), a wider cell (where the site was the same) by 0.02 eV (0.8%), and more held layers by 0.02 eV (0.9%), where the percentages are of those energies' mean size. ", "method": "Plane-wave PAW DFT in our DFT code. rev-vdW-DF2 made the structures and vibrations, from starts that learned potentials proposed, and r²SCAN+rVV10, optB88-vdW and RPBE are single points on those structures. optB88-vdW is close kin to rev-vdW-DF2, so their agreement shows little. RPBE has no dispersion, so it binds large fragments too weakly, to the slab and to each other. A star marks what is adsorbed. Energies are electronic, with no zero-point energy unless they say so. PET-MAD ran with D3 dispersion. The slab is Mo64, with its lowest 32 atoms held, in a cell of 1.12 nm² by 25 Å, with a dipole correction. Its k-mesh is 2×2 shifted for structures and 3×3 for energies, which are extrapolated from a Gaussian smearing of 0.2 eV. Each energy had a search for lower electronic states. rev-vdW-DF2's also tested for a magnet, and the other methods have spin only where it found one. In a bond or a structure the slab's atoms are marked (s) and the layer's (l), and z is from the slab's highest atom under the layer alone. Atoms count as bonded within 1.22 times the sum of their covalent radii plus 0.1 Å, and hollows of different stacking aren't told apart. Wavenumbers are with the slab held still, so by the reduced mass the stretch of a bond to one of its atoms is too low, by up to about half where that atom is much the lighter. The layer is held still too, so the stretch of a heavy atom's bond to one of its light atoms can be several times too low. The layer's copies are spectators, and whatever the equation names is added to them. Every structure has that same count, which stay whole on the slab but are arranged anew, and its energy is taken against the layer alone, as its own search arranged it, which needn't be the lowest way. What is added can squeeze the spectators into the rest of a small cell, which can cost more than on a wide face at this coverage. Only a metal atom that is added, bare or in a complex, may bond to spectators, and not if one of its ligands is their like. Any other bond to one counts as another species, and so as another step. Whether such a layer would form, or last at a process's temperature, isn't tested here. Each reactant and product is at its lowest found, in a cell of its own with the whole layer.", "the_layer_alone_in_rev-vdW-DF2": {"copies_by_their_bonds": {"Cl to 3 Mo": 8, "Cl to 4 Mo": 1}}, "search": "The learned potential PET-MAD began 18 scans and 40 guesses with the bonds half made, tried tops in 80 further arrangements of the spectators, and refined the lowest. DFT tried 3 of its lowest paths, and a lower one may exist. Moves between sites, of the spectators too, are taken to be faster than the step.", "known_errors": ["Against 15 barriers of small molecules on Ru, Rh, Ir and NiAl, derived from measurements (three are those of functionals that match molecular beams, one of them RPBE), the mean absolute error was 0.41 eV (46% of the mean size) in rev-vdW-DF2, 0.50 (55%) in r²SCAN+rVV10, 0.35 (39%) in optB88-vdW and 0.16 (18%) in RPBE. On average rev-vdW-DF2 put the 7 from the gas 0.56 eV (77%) too low, the 5 splittings on the surface 0.29 eV (31%) too low and the 3 recombinations 0.28 eV (22%) too high. In rev-vdW-DF2, 29 differences between them of over 0.2 eV (0.87 on average) were 58% off, and 86% had the right sign. So rev-vdW-DF2 missed our pass mark (0.2 eV and 25%, with differences under 50% off and 85% right in sign). RPBE met it. Trends between faces are barely tested. No measured case had a halogen, a precursor or a large ligand, or was on Mo or a silicide.", "That check is of clean faces. Among spectators only two values were checked, water's binding among O on Ru and CO's barrier to burning among O on Rh (with 0.44 of a layer, against the measured 0.5), and the mean absolute error was 0.18 eV (20% of the mean size) in rev-vdW-DF2, 0.33 (37%) in r²SCAN+rVV10, 0.18 (21%) in optB88-vdW and 0.27 (30%) in RPBE. These are too few for a pass.", "A lower arrangement may exist. A fragment that is no step's reactant has seldom had such a start.", "Of 161 random states and tops on covered faces, a search twice as long from another seed found one lower by over 0.1 eV for 29 (18%), by 1.12 eV at most, and only a higher one for 25. It found one for 1 of the 2 that had none.", "In 14 random cases with no spin in the narrower cells, VASP's r²SCAN+rVV10 gave the saddles' heights over their two ends within 0.008 eV of this program's on average (1.0% of their mean size), and 0.04 eV at worst."], "outcome": "The top is a saddle that was converged on DFT's forces, with a negative curvature along its mode. DFT relaxations from its two sides gave the structures before and after it. Those could stop at 0.05 eV/Å, so either may be a shelf and no true minimum.", "top_above_the_reactants_eV": {"covered": {"rev-vdW-DF2": 1.4, "r²SCAN+rVV10": 1.41, "optB88-vdW": 1.41, "RPBE": 1.3, "range": "0.11 eV, 8% of their mean size (0.01 eV without RPBE)"}, "clean": {"r²SCAN+rVV10": 1.36, "optB88-vdW": 1.26, "RPBE": 1.43}}, "rise_of_the_top_from_the_clean_face_eV": {"r²SCAN+rVV10": 1.62, "optB88-vdW": 1.51, "RPBE": 1.71, "signs": "agree"}, "rates": {"about": "By transition-state theory, at kT/h over the highest in free energy of the top and the two sides, with no tunnelling, diffusion or count of equivalent paths. Where two fragments meet, a constant is per site, and is to be multiplied by both coverages. The adsorbate's atoms vibrate harmonically on a rigid slab, with imaginary modes and those under 50 cm⁻¹ raised to that, which understates the entropy of what is loosely bound. They leave out the layer's own vibrations and the entropy of its arrangements. The products apart have no energy here, so no rise to them is counted.", "°C": [200, 300, 400], "forward": {"rev-vdW-DF2_zero_point_change_to_the_top_eV": -0.15, "rev-vdW-DF2_prefactor_over_the_top_at_300_°C_per_s": "7.1e+12", "log10_rate_constant_per_s": {"rev-vdW-DF2": [-0.5, 1.9, 3.6], "r²SCAN+rVV10": [-0.6, 1.8, 3.5], "optB88-vdW": [-0.6, 1.8, 3.4], "RPBE": [0.5, 2.7, 4.3], "range": [1.1, 0.9, 0.9], "range_without_RPBE": [0.1, 0.1, 0.2]}}}, "in_rev-vdW-DF2": {"apart": {"CH3CH2OH*": "O to 1 Mo", "Cl*": "Cl to 3 Mo", "HCl*": "it lies clear of the slab"}, "along_the_path": {"before": {"eV_against_the_top_on_the_structures_mesh": -0.04, "parting_O8–H9_Å": 1.08, "forming_H9–Cl10_Å": 1.74, "bonded": "O to 1 Mo"}, "top": {"eV_against_the_top_on_the_structures_mesh": 0.0, "parting_O8–H9_Å": 1.28, "forming_H9–Cl10_Å": 1.51, "bonded": "O to 1 Mo"}, "after": {"eV_against_the_top_on_the_structures_mesh": -0.3, "parting_O8–H9_Å": 4.46, "forming_H9–Cl10_Å": 1.3, "bonded": "O to 1 Mo"}}, "at_the_top": {"bonds_to_the_slab_Å": {"O8–Mo(s)": [2.07]}, "own_bonds_Å": {"C1–C5": 1.52, "C5–O8": 1.46, "H9–Cl10": 1.51}, "bader_charge_e": -0.62, "bader_charges_e": {"C1": 0.03, "C5": 0.44, "O8": -1.08, "Cl10": -0.57}, "work_function_eV": {"the_layer_alone": 4.59, "with_it": 4.87}, "wavenumbers_cm-1": "472i 65 91 102 110 150 159 218 250 321 420 697 796 838 894 980 1071 1110 1261 1278 1340 1357 1430 1440 1451 2954 2957 3020 3039 3076", "to_the_nearest_spectators_Å": ["H7–Cl(l) 2.42", "H7–Cl(l) 2.42", "H3–Cl(l) 2.73"], "structure_Å": "C1 0.00 0.00 4.19; H2 0.53 0.17 5.14; H3 0.28 -0.99 3.82; H4 -1.08 0.02 4.39; C5 0.40 1.10 3.22; H6 0.21 2.09 3.67; H7 1.46 1.04 2.98; O8 -0.38 1.04 1.99; H9 -1.44 1.59 2.47; Cl10 -2.45 2.29 3.35; Mo(s) -0.28 1.02 -0.07; Cl(l) 2.76 2.59 1.65; Cl(l) 2.24 -0.81 1.62; Cl(l) -0.74 -2.34 1.67"}}, "notes": ["HCl* is bound differently on the clean face (Cl to 1 Mo), so the two faces' values are of unlike states."], "doubts": ["Some of these results are doubtful; see the notes after them."], "notes_on_the_results": {"doubts": ["In rev-vdW-DF2 1 of 6 starts of HCl* didn't stay as they were. The lowest of those bonded to a spectator, or changed or pushed off one, 0.01 eV below the given state, which may be short-lived.", "In rev-vdW-DF2 4 of 5 starts of HCl* on the clean face didn't stay as they were. The lowest of those became Cl* + H*, 2.54 eV below the given state, which may be short-lived."]}, "run_times": ["a search for a fragment's layers with the learned potential PET-MAD (80 atoms): 1,005 s on 16 vCPUs (AMD EPYC).", "anneals by molecular dynamics, and relaxations with a learned potential, and not DFT (73 atoms): 76 s on one shared H100.", "relaxations with a learned potential, and not DFT (73 atoms): 2 s on one shared H100.", "rev-vdW-DF2 relaxation of a slab in our DFT code, 5 runs (73 atoms): 45 to 147 s each on 16 vCPUs (AMD EPYC, Intel Xeon).", "rev-vdW-DF2 single point on a slab in our DFT code, with a search for lower electronic states, 4 runs (73 to 83 atoms): 20 to 684 s each on 16 vCPUs (AMD EPYC, Intel Xeon).", "a search for a fragment's poses with the learned potential PET-MAD (73 atoms): 307 s on 16 vCPUs (AMD EPYC).", "a search for a step's saddles with the learned potential PET-MAD, 2 runs (74 to 83 atoms): 1,559 to 2,652 s each on 16 vCPUs (AMD EPYC, Intel Xeon).", "a search for a fragment's poses among spectators with the learned potential PET-MAD (82 atoms): 229 s on 16 vCPUs (Intel Xeon).", "rev-vdW-DF2 search for a saddle and its ends in our DFT code, with the learned potential PET-MAD choosing the steps (83 atoms): 1,720 s on 16 vCPUs (Intel Xeon).", "r²SCAN+rVV10 single point on a slab in our DFT code, with a search for lower electronic states, 2 runs (73 to 83 atoms): 122 to 149 s each on 16 vCPUs (AMD EPYC).", "optB88-vdW single point on a slab in our DFT code, with a search for lower electronic states, 2 runs (73 to 83 atoms): 48 to 74 s each on 16 vCPUs (AMD EPYC).", "RPBE single point on a slab in our DFT code, with a search for lower electronic states, 2 runs (73 to 83 atoms): 36 to 173 s each on 16 vCPUs (AMD EPYC, Intel Xeon).", "rev-vdW-DF2 force constants of an adsorbate by finite differences in our DFT code, 2 runs (83 atoms): 1,253 to 1,675 s each on 16 vCPUs (Intel Xeon)."]}